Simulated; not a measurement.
{"formula": "NaRhSe2", "space_group": "P-3m1", "property": "refractive index and optical absorption", "method": {"name": "r²SCAN by independent particles, moved to HSE06's gap, without excitons, local fields, phonons or spin–orbit coupling", "program": "dft", "known_error": "In our tests on 54 crystals with direct gaps over 1.2 eV, it missed the refractive index measured below the gap by 3% on average, while Abbe numbers were about a quarter too high, and absorption near the edge was often only half the measured."}, "notes": ["The onsets share the error of HSE06's gap. In our tests on 13 compounds of Ru, Rh or Os without moments, to which it gave under 2.3 eV, HSE06's gap was always wider than the measured one, by 0.35 eV on average.", "Coordinates of k are in the reciprocal axes of the conventional cell."], "structure": {"cell": {"a": 3.781, "c": 6.592}, "sites": [["Na", "1a", 0, 0, 0], ["Rh", "1b", 0, 0, 0.5], ["Se", "2d", "1/3", "2/3", 0.3091]], "relaxed_in": "r²SCAN", "starting_structure": "a calculated one, made by putting other elements into a structure from the Materials Project or the Crystallography Open Database and relaxing it with the learned potential PET-OMat"}, "values": {"refractive_index_at_long_wavelengths": 3.24, "electronic_permittivity": 10.5, "refractive_index_at_589_nm": 4.94, "refractive_index_at_589_nm_by_polarisation": {"across c": 5.32, "along c": 4.09}, "birefringence_at_long_wavelengths": 0.565, "birefringence_at_589_nm": 1.231, "abbe_number": null, "onset_of_direct_absorption_at_1_per_μm_eV": 1.81, "onset_above_band_gap_eV": 0.25, "onset_of_direct_absorption_at_10_per_μm_eV": 2.07, "direct_absorption_at_589_nm_per_μm": 18, "efficiency_of_an_ideal_solar_cell_0.5_μm_thick_by_direct_absorption_percent": 22.2}, "ground_state": {"method": "r²SCAN", "program": "dft", "energy_above_hull_meV_per_atom": 0, "magnetic_order": "none"}, "notes_on_the_results": {"notes": ["Every transition is moved up by 0.72 eV, which makes the least direct gap 1.80 eV, as in HSE06. The band gap in HSE06 is 1.56 eV, and without phonons nothing is absorbed between the two.", "The transition across r²SCAN's least direct gap, at a point near k = (0.25, 0, 0.29), is weak: its Kane energy 2|p|²/m is 0.48 eV, as a mean over polarisations (0.01 across c and 1.4 along c). The first transition at that point whose mean Kane energy is 1 eV or more lies 0.78 eV higher.", "Some polarisation reaches 1 per μm at 1.80 eV, and at 1.93 eV all of them do, a spread of 0.13 eV. By axis, it is first reached at 1.93 eV across c and 1.80 eV along c.", "Up to 9 eV, the mean ε₂, smoothed by 0.1 eV, has peaks of 14 at 2.9 eV, 8.1 at 5.6 eV and 6.9 at 6.6 eV.", "Light of 589 nm lies above the direct gap, so the index there is the real part of a complex one, which we haven't tested and which can change fast with the wavelength. The mean index doesn't rise from 656 nm to 486, where it is 4.20 and 4.03, so it has no Abbe number.", "Sunlight (AM1.5G) offers 26.9 mA/cm² above the band gap of 1.56 eV, of which a film 500 nm thick on a mirror, with no reflection at its front, absorbs 19.3 by direct transitions. With only the radiative loss of a perfect absorber with that gap, a film's efficiency would be 22.2%.", "The remaining notes are on the crystal's structure and ground state.", "At its size, the gap in r²SCAN is typically 20 to 40% too narrow, by our tests, and can be under half the real one."]}, "run_times": {"this_property": ["HSE06 single point with band energies (4 atoms, 196 k-points, bands at 7 k-points): 28 s on 16 vCPUs (Intel Xeon).", "r²SCAN single point with independent-particle optics (4 atoms, 450 k-points, 51 bands, k·p interpolation between the k-points): 24 s on 4 vCPUs (Intel Xeon).", "r²SCAN single point with independent-particle optics (4 atoms, 450 k-points, 1 k-point for the optics, 12 empty bands): 11 s on 4 vCPUs (Intel Xeon).", "Together these used 9.8 vCPU-minutes."]}}